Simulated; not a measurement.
{"formula": "CaLa2S4", "space_group": "I-42d", "property": "electric field gradients and quadrupole couplings", "method": {"name": "r²SCAN", "program": "dft", "known_error": "In our tests on 74 crystals, 83 quadrupole couplings of various elements lay typically 10% from the measured ones, and within 25% four times in five, though small ones can be far off."}, "notes": ["The gradients are for atoms at rest. Vzz is the tensor's principal value of largest size. A coupling is the size of eQVzz/h, for the isotope's tabulated quadrupole moment Q (Stone, IAEA, INDC(NDS)-0833, 2021).", "The remaining notes are on the crystal's structure and ground state.", "The gap in r²SCAN is typically 20 to 30% too narrow, by our tests."], "values": {"sites": {"Ca": {"Vzz_1e21_V_per_m2": 1.99, "asymmetry": 0.0, "isotope": "43Ca", "quadrupole_coupling_size_MHz": 1.96, "highest_NQR_line_MHz": 0.421}, "La": {"Vzz_1e21_V_per_m2": 7.64, "asymmetry": 0.16, "Vzz_axis": "at right angles to c", "isotope": "139La", "quadrupole_coupling_size_MHz": 38.1, "highest_NQR_line_MHz": 8.14}, "S": {"Vzz_1e21_V_per_m2": -1.73, "asymmetry": 0.58, "isotope": "33S", "quadrupole_coupling_size_MHz": 2.9, "highest_NQR_line_MHz": 1.53}}}, "structure": {"cell": {"a": 8.686, "c": 8.749}, "sites": [["Ca", "4a", 0, 0, 0], ["La", "8d", 0.3689, 0.25, 0.125], ["S", "16e", 0.0721, 0.181, 0.3041]], "relaxed_in": "r²SCAN", "starting_structure": "a calculated one from the Materials Project"}, "ground_state": {"method": "r²SCAN", "program": "dft", "energy_above_hull_meV_per_atom": 14, "magnetic_order": "none"}, "run_times": {"this_property": ["r²SCAN single point with electric field gradients (14 atoms, 5×5×5 k-mesh): 16 s on 4 vCPUs (AMD EPYC)."]}}